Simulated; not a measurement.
{"kind": "the pinning of a ferroelectric domain wall by a point defect", "material": "Hf₀.₅Zr₀.₅O₂ (ordered, in planes that alternate along c)", "phase": "the polar orthorhombic phase (Pca2₁), with its long axis a, its polar and spacer layers of oxygen stacked along b, and its polar axis c. Its non-polar parent is taken as the cubic fluorite", "condition": "a bulk crystal strained across its polar axis, by −2% in both directions, with c relaxed, as in a film", "wall": "180° wall on (010), with the tetragonal pattern kept and the polar layers in register", "domains": "B is A under the operation (−a,b,−c) about a cation's site of the cubic fluorite. The tetragonal pattern is the oxygen columns' alternating shift along a.", "route": "As the wall moves, each oxygen stays within its own tetrahedron of cations.", "defect": "a vacancy of O, neutral", "site": "at (0.25, 0.75, 0.25) of the non-polar parent's cell. The oxygen's site has 3 cation neighbours in A and 3 in B", "method": "Plane-wave PAW DFT at 0 K, with no applied field and no zero-point energy, in our DFT code, whose builds are named with the runs below. The main method is r²SCAN+rVV10, on whose forces the structures were relaxed. The periodic cell has 264 sites and two walls, and is 54 Å long. Its vectors are held at the clean cell's, midway through a step. The defect repeats every 7.3 Å along the wall, one to 53 Å², and every energy is for that area. One wall was put at 4 places, 4.9 Å apart. At each, the defect began on its own site, wherever the switching had carried that, and its diffusion wasn't searched. Deep in a domain the defect lies 14.8 Å or more from either wall. Each time DFT relaxed it, the learned potential PET-MAD then relaxed 11 shaken copies, and DFT tried the lowest other forms that it found, and those from the wall's other places, if any. PET-MAD also relaxed up to 22 starts each time with one nearby oxygen moved by about 1 Å. DFT tried up to three low forms from those, and any like forms from the other places, short of a hop, which lowered none of the structures. Switching carries the defect along, and a wall that leaves it behind wasn't calculated. A wall's stated distance leaves out any slide or lean of under a fifth of a step. At its lowest place, the host's moves and any empty site count from a clean cell whose wall lies only about there, which can shift them by 0.1 Å or more. A climbing elastic band joins each place to the next. It began on the clean wall's path, and on another too where PET-MAD found a lower one from other orders of the moving rows. The values in r²SCAN, PBEsol, LDA and HSE06 are single points on the main method's structures, stretched to each one's own lattice, which tend to agree better than separate relaxations would. At this wall the LDA can favour the form halfway through a step, where it usually has no point. So its barriers, which count from a band's ends, can lie far under its highest climbs, as they did by 21 to 69% in three alloys that are rich in Zr. Our DFT code's energies are on a shifted 2×2×1 k-mesh, at a cutoff of 540 eV (510 in HSE06). Its search for lower electronic states was on for each of those points. They began as closed shells, and all of the main method's were also tested with spin.", "numerical_checks": "For 55 cases in AlN, GaN and ZnO, a cell of 1.5 or 2 times the area, with longer columns, changed 54 bindings by 0.012 eV on average (7% of their mean size, and 0.15 eV at most, though some under 0.04 eV rose by half or more), and one by 0.22 eV, or 46% (GaN's N vacancy with a charge of +3, which took another form in the wider cell). But the barrier through the defect, less the clean wall's, fell in 46 of the 47 that have one, on average by about 100% of its mean size, and in nine enough to change its sign. For three defects in PbTiO₃, at 2.25 times the area, those two changes were 27% and 87%. For six at HfO₂'s Pbca wall, at twice the area, they were 7% and 104%, and for a charged vacancy the second changed sign. At another of HfO₂'s (010) walls three bindings fell by 8 to 38%, most for a charged vacancy that had held the wall partway through a step. So barriers, and such bindings, hold only for the cell that is named. Other walls of fluorites, and the niobates, hadn't been compared so. In 16 cases VASP's bindings on the same structures differed by 4% on average. Three times as many shaken copies changed none of 15 defects in AlN, HfO₂ and PbTiO₃ by over 1 meV, but shakes can miss a lower form altogether. Only fluorites can have had such starts, and the method says if they did. ", "series": ["The 180° wall on (010), with the tetragonal pattern kept and the polar layers in register, moving so that each oxygen stays within its own tetrahedron of cations, in Hf₀.₅Zr₀.₅O₂ (ordered, in planes that alternate along c), a bulk crystal strained across its polar axis, by −2% in both directions, with c relaxed, as in a film, with a defect at (0.25, 0.75, 0.25) of the non-polar parent's cell, in a supercell of 264 sites, changing the defect", "The 180° wall on (010), with the tetragonal pattern kept and the polar layers in register, moving so that each oxygen stays within its own tetrahedron of cations, in Hf₀.₅Zr₀.₅O₂ (ordered, in planes that alternate along c), with a vacancy of O, neutral, at (0.25, 0.75, 0.25) of the non-polar parent's cell, changing the biaxial strain"], "lab_check": "No measured wall energy, barrier or binding energy was found for HfO₂ or ZrO₂, so these values are unchecked. Of the first twelve 180° walls calculated in Hf₀.₅Zr₀.₅O₂, the main method's lowest is the one that is locally Pbca, which is the one that has been imaged (PMC8814215). That is a weak test, since earlier calculations agree. A preprint's line scans find more La at two of HfO₂'s walls than in the domains (arXiv:2603.15041), and our mark, set beforehand, was that La paired with a vacancy binds by over 0.05 eV at more than half of the walls. It does so at four of the six that were calculated, one of them by only 0.07 eV, and the other two give no binding, since the vacancy hops. That too is weak, as it tests only a sign, and our rule for telling a hop was settled after those runs.", "frame": "The wall lies in the xy plane, with the domain A above it and B below, and a step moves it upwards, so that B grows. From the non-polar parent, A's cations are shifted against its anions towards +x, and B's towards −x, and at a 90° wall both towards +z as well. A row is a line of atoms along x.", "meanings": "The binding energy is how far the lowest of the wall's places lies below the defect deep in the domain that it prefers. It's about zero or negative for a defect that repels the wall. It's counted from the named site, and another may be far lower even in a domain. The highest climb is the largest rise from any place to a later one as the wall passes, where steps beyond those calculated are taken to have the clean barrier.", "binding_energy_eV": {"r²SCAN+rVV10": 0.14, "r²SCAN": 0.149, "PBEsol": 0.095, "LDA": 0.063, "HSE06": 0.149}, "energy_deep_in_B_less_that_deep_in_A_eV": {"r²SCAN+rVV10": -0.038, "r²SCAN": -0.036, "PBEsol": 0.008, "LDA": 0.001, "HSE06": -0.009}, "clean_wall's_barrier_eV": {"r²SCAN+rVV10": 0.115, "r²SCAN": 0.076, "PBEsol": 0.129, "LDA": 0.204, "HSE06": 0.096}, "barrier_of_the_step_through_the_defect_upwards_and_downwards_eV": {"r²SCAN+rVV10": [0.195, 0.11], "r²SCAN": [0.167, 0.073], "PBEsol": [0.176, 0.126], "LDA": [0.211, 0.199], "HSE06": [0.177, 0.086]}, "highest_climb_to_pass_the_defect_upwards_and_downwards_eV": {"r²SCAN+rVV10": [0.255, 0.293], "r²SCAN": [0.225, 0.261], "PBEsol": [0.232, 0.224], "LDA": [0.269, 0.267], "HSE06": [0.244, 0.253]}, "agreement": "The methods agree on the sign of the defect's binding energy to the wall, and span 58% of the largest value. The methods agree on the sign of the barrier of the step through the defect, as the mean of its two directions, less the clean wall's, and span 98% of the largest value. The methods agree on the sign of the highest climb to pass the defect, in the harder direction, less the clean wall's barrier, and span 65% of the largest value.", "as_the_wall_passes": {"states": ["defect deep in A", "wall 4.9 Å below the defect", "top of band 1", "wall 0.0 Å below the defect", "top of band 2", "wall 4.9 Å above the defect", "top of band 3", "wall 9.9 Å above the defect", "defect deep in B"], "energies_eV": {"r²SCAN+rVV10": [0.0, -0.055, 0.048, -0.178, 0.017, -0.093, 0.074, -0.04, -0.038], "r²SCAN": [0.0, -0.055, 0.011, -0.185, -0.018, -0.092, 0.037, -0.038, -0.036], "PBEsol": [0.0, -0.044, 0.078, -0.095, 0.08, -0.046, 0.134, 0.007, 0.008], "LDA": [0.0, -0.041, 0.154, -0.063, 0.148, -0.051, 0.202, 0.0, 0.001], "HSE06": [0.0, -0.057, 0.027, -0.158, 0.019, -0.067, 0.082, -0.012, -0.009]}}, "in_r²SCAN+rVV10": {"clean_wall_energy_mJ_per_m2": 432, "single_domain": {"lattice_Å": {"a": 5.146, "b": 4.938, "c": 5.132}, "tensile_stress_GPa": {"a": -10.6, "b": -10.0, "c": 0.0}, "change_of_polarisation_as_the_wall_passes_by_Berry_phases_µC_per_cm2": 120.7}, "deep_in_A": {"a vacancy of O": {"distances_of_the_nearest_counter_ions_from_the_empty_site_Å": [1.98, 2.08, 2.19, 3.23]}, "furthest_move_of_a_host_atom": "O, by 0.10 Å"}, "deep_in_B": {"a vacancy of O": {"distances_of_the_nearest_counter_ions_from_the_empty_site_Å": [1.97, 2.1, 2.17, 3.28]}, "furthest_move_of_a_host_atom": "O, by 0.09 Å"}, "at_the_lowest_of_the_wall's_places": {"a vacancy of O": {"distances_of_the_nearest_counter_ions_from_the_empty_site_Å": [1.99, 1.99, 2.35, 2.38]}, "furthest_move_of_a_host_atom": "O, by 0.11 Å"}}, "from_the_last_filled_level_to_the_first_empty_one_on_the_k-mesh_deep_in_A_deep_in_B_and_at_the_lowest_place_eV": {"r²SCAN+rVV10": [1.55, 1.5, 1.7], "HSE06": [2.12, 2.11, 2.36], "with_the_walls_and_no_defect": {"r²SCAN+rVV10": 4.47, "HSE06": 5.59}}, "structure_in_r²SCAN+rVV10": {"about": "The atoms within 3.9 Å of the defect at the lowest of the wall's places, in Å from it.", "atoms": ["Hf -1.214 1.011 -1.211", "Zr 1.242 0.995 1.198", "Zr 1.307 -1.499 -1.244", "Hf -1.316 -1.534 1.264", "O 0.013 -2.434 0.012", "O -0.097 -0.394 2.466", "O -2.476 -0.462 -0.036", "O 0.092 -0.379 -2.497", "O 0.014 2.578 0.005", "O 2.549 -0.466 0.044", "O -0.058 2.119 2.400", "O 0.063 2.128 -2.400", "O -2.530 2.061 0.009", "O 2.602 2.064 0.022", "O -2.421 -0.074 -2.566", "O 2.451 -0.085 2.584", "O -2.673 -0.080 2.557", "O 2.711 -0.070 -2.548", "O 0.042 -3.027 -2.389", "O -0.043 -3.037 2.394"]}, "run_times": ["r²SCAN+rVV10 relaxation of the unit cell in our DFT code, with starts or steps proposed by the learned potential PET-MAD, and its Berry phases, 2 runs (12 atoms): 55 to 97 s each on 8 vCPUs (AMD EPYC).", "r²SCAN+rVV10 relaxations and elastic bands of a clean wall in our DFT code, with starts or steps proposed by the learned potential PET-MAD and a rough term for long-range fields (132 atoms): 8,440 s on 16 vCPUs (Intel Xeon).", "r²SCAN+rVV10 single points in our DFT code, with a search for lower electronic states, 3 runs (132 to 264 atoms): 1,267 to 16,926 s each on 16 vCPUs (AMD EPYC, Intel Xeon).", "r²SCAN+rVV10 relaxations and elastic bands of the clean wall in the defect's cell, in our DFT code, with starts or steps proposed by the learned potential PET-MAD (264 atoms): 3,837 s on 32 vCPUs (AMD EPYC).", "r²SCAN+rVV10 relaxations of the defect with the wall at one place, in our DFT code, with starts or steps proposed by the learned potential PET-MAD, 6 runs (263 atoms): 366 to 1,793 s each on 16 vCPUs (AMD EPYC).", "r²SCAN+rVV10 relaxations in our DFT code, where the defect's forms at the wall's places differed, from each other's: 8 s on 16 vCPUs (AMD EPYC).", "a search by the learned potential PET-MAD for forms of the defect with one anion moved far, and r²SCAN+rVV10 relaxations in our DFT code of any low ones, 6 runs (263 atoms): 107 to 1,207 s each on 16 vCPUs (AMD EPYC).", "r²SCAN+rVV10 elastic bands of one step of the wall, in our DFT code, with starts or steps proposed by the learned potential PET-MAD, 2 runs (263 atoms): 4,221 to 9,146 s each on 16 vCPUs (AMD EPYC).", "r²SCAN+rVV10 elastic bands of one step of the wall, in our DFT code, with starts or steps proposed by the learned potential PET-MAD (263 atoms): 5,703 s on 32 vCPUs (Intel Xeon).", "r²SCAN relaxation of the unit cell in our DFT code, with starts or steps proposed by the learned potential PET-MAD, and its Berry phases, 2 runs (12 atoms): 61 to 68 s each on 8 vCPUs (AMD EPYC).", "r²SCAN single points in our DFT code, with a search for lower electronic states, 2 runs (263 to 264 atoms): 1,725 to 4,563 s each on 16 vCPUs (AMD EPYC, Intel Xeon).", "PBEsol relaxation of the unit cell in our DFT code, with starts or steps proposed by the learned potential PET-MAD, and its Berry phases, 2 runs (12 atoms): 62 to 100 s each on 8 vCPUs (AMD EPYC).", "PBEsol single points in our DFT code, with a search for lower electronic states, 2 runs (263 to 264 atoms): 1,030 to 2,064 s each on 16 vCPUs (Intel Xeon).", "LDA relaxation of the unit cell in our DFT code, with starts or steps proposed by the learned potential PET-MAD, and its Berry phases, 2 runs (12 atoms): 55 to 111 s each on 8 vCPUs (AMD EPYC).", "LDA single points in our DFT code, with a search for lower electronic states, 2 runs (263 to 264 atoms): 473 to 1,398 s each on 16 vCPUs (AMD EPYC, Intel Xeon).", "HSE06 relaxation of the unit cell in our DFT code, with starts or steps proposed by the learned potential PET-MAD, 2 runs (12 atoms): 60 to 75 s each on 8 vCPUs (AMD EPYC).", "HSE06 single points in our DFT code, with a search for lower electronic states, 2 runs (263 to 264 atoms): 218 to 409 s each on one H100."]}